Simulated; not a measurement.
{"formula": "K2PbO3", "space_group": "P6_3/mcm", "property": "effective masses", "method": {"name": "r²SCAN without spin–orbit coupling or phonons, as the bare bands' conductivity masses, averaged over each edge's carriers at 300 K", "program": "The DFT code and BoltzTraP2 26.3.1", "known_error": "We have no test on bands as narrow as its holes', whose masses depend strongly on the functional, and whose real carriers often hop as small polarons, while in our tests the electrons' masses of 12 semiconductors were 8% off HSE06's."}, "notes": ["A carrier's mass is the harmonic mean over directions.", "The distance to the next band is the least at one k-point, among the states within 0.1 eV of the edge.", "Values are capped at 50 mₑ. A heavier mass is only rough, and the interpolation's noise can make it far too light.", "The remaining notes are on the crystal's structure and ground state.", "The measured crystal that matches it was made under high pressure, and may be only metastable at normal pressure.", "The gap in r²SCAN is typically 20 to 30% too narrow, by our tests."], "caution": "Some of these results are doubtful; see the notes after them.", "structure": {"cell": {"a": 6.014, "c": 12.405}, "sites": [["K", "2b", 0, 0, 0], ["K", "6g", 0.3113, 0, 0.25], ["Pb", "4d", "1/3", "2/3", 0], ["O", "12k", 0.3867, 0, 0.6001]], "relaxed_in": "r²SCAN", "starting_structure": "a measured one from the Crystallography Open Database"}, "values": {"electron_mass_mₑ": 0.42, "electron_masses_by_direction_mₑ": {"in the ab plane": 0.39, "along c": 0.5}, "electron_density_of_states_mass_mₑ": 0.41, "effective_density_of_conduction_states_at_300_K_per_cm3": 6.6e+18, "conduction_bottom_at": "Γ", "distance_to_the_next_conduction_band_eV": 0.57, "hole_mass_mₑ": 10, "hole_masses_by_direction_mₑ": {"in the ab plane": 7.3, "along c": "over 50"}, "hole_density_of_states_mass_mₑ": 21, "effective_density_of_valence_states_at_300_K_per_cm3": 2.3e+21, "valence_top_at": "M", "distance_to_the_next_valence_band_eV": 0.0}, "ground_state": {"method": "r²SCAN", "program": "dft", "energy_above_hull_meV_per_atom": 0, "magnetic_order": "none"}, "notes_on_the_results": {"notes": ["Holes, whose edge lies at M: 7.32 mₑ in the ab plane and 51 along c, with a harmonic mean of 10.3. Their density-of-states mass, with all bands and valleys, is 20.6 mₑ. At the edge's own wavevector, the next band lies 0.03 eV lower. Among the states within 0.1 eV of the edge, that vertical distance falls to zero.", "HSE06 puts the valence top at K, so the holes' masses may differ from these.", "A check of the slopes at some points suggests that the interpolation makes the holes about 9% too heavy.", "The remaining notes are on the crystal's structure and ground state.", "Learned potentials relaxed some other structures of this formula and put them higher, and DFT didn't calculate them, so one may still be lower."]}, "run_times": {"this_property": ["r²SCAN single point with band energies, 5 runs (24 atoms, 32 k-points): from 8 s (bands at 24 k-points) to 47 s (bands at 320 k-points) on 16 vCPUs (AMD EPYC), summing to 1.7 min.", "BoltzTraP2, band interpolation and Boltzmann transport (24 atoms, 17 bands, 112 irreducible k-points): 8 s on 4 vCPUs (AMD EPYC).", "Together these used 28 vCPU-minutes."]}}